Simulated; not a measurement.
{"formula": "Ag6ZnGa2", "space_group": "C2/m", "property": "electric field gradients and quadrupole couplings", "method": {"name": "r²SCAN", "program": "dft", "known_error": "In our tests on 74 crystals, 83 quadrupole couplings of various elements lay typically 10% from the measured ones, and within 25% four times in five, though small ones can be far off."}, "notes": ["The gradients are for atoms at rest. Vzz is the tensor's principal value of largest size. A coupling is the size of eQVzz/h, for the isotope's tabulated quadrupole moment Q (Stone, IAEA, INDC(NDS)-0833, 2021). A site's number counts its element's sites in the structure's order."], "caution": "Some of these results are doubtful; see the notes after them.", "structure": {"cell": {"a": 9.757, "b": 4.598, "c": 8.178, "beta": 125.28}, "sites": [["Ag", "4i", 0.2058, 0, 0.883], ["Ag", "4i", 0.3218, 0, 0.3332], ["Ag", "4i", 0.4459, 0, 0.7824], ["Zn", "2a", 0, 0, 0], ["Ga", "4i", 0.1107, 0, 0.4485]], "relaxed_in": "r²SCAN", "starting_structure": "a calculated one from the Alexandria database"}, "values": {"sites": {"Ag1": {"Vzz_1e21_V_per_m2": 1.71, "asymmetry": 0.69}, "Ag2": {"Vzz_1e21_V_per_m2": 2.03, "asymmetry": 0.72}, "Ag3": {"Vzz_1e21_V_per_m2": 1.59, "asymmetry": 0.78}, "Zn": {"Vzz_1e21_V_per_m2": 1.09, "asymmetry": 0.54, "isotope": "67Zn", "quadrupole_coupling_size_MHz": 3.21, "highest_NQR_line_MHz": 0.916}, "Ga": {"Vzz_1e21_V_per_m2": -1.68, "asymmetry": 0.18, "Vzz_axis": "at 26° to its shortest bond (to Ag)", "isotope": "69Ga", "quadrupole_coupling_size_MHz": 6.96, "highest_NQR_line_MHz": 3.5}}}, "ground_state": {"method": "r²SCAN", "program": "dft", "energy_above_hull_meV_per_atom": 48, "magnetic_order": "none"}, "notes_on_the_results": {"notes": ["By Löwdin's projections, Ga's p orbital along the axis of Vzz holds 0.98 electrons, and the two across it 0.83 each on average. These counts move charge from anions to cations, so they compare only between sites with like neighbours, and to about 0.03 electron. In our tests an imbalance of under 0.2 electron followed the gradient poorly.", "At Ag1, Ag2, Ag3 and Zn, a coarser mesh of k-points may change the gradient by up to a quarter, or by 0.04 × 10²¹ V/m² where it is small."]}, "run_times": {"this_property": ["r²SCAN single point with electric field gradients, 2 runs (9 atoms): 26 s (1,372 k-points) and 39 s (2,592 k-points) on 16 vCPUs (AMD EPYC).", "r²SCAN single point (9 atoms, 576 k-points): 19 s on 16 vCPUs (AMD EPYC).", "Together these used 22 vCPU-minutes."]}}